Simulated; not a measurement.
{"formula": "La3Pt4Zn4", "space_group": "Immm", "property": "core-level shift in X-ray photoemission", "of": {"line": "Zn 2p", "reference": "zinc, in space group 194"}, "method": {"name": "r²SCAN without spin–orbit coupling, with a core electron lifted to the Fermi level on one atom in a supercell of 88 atoms, and the valence electrons relaxed (ΔSCF). Our own script subtracts the reference crystal's result", "program": "VASP 6.6.1", "known_error": "In our tests on 43 lines of metals it missed the measured shifts by 0.3 eV on average, and Pd's and Pt's in intermetallics were about 0.6 too high."}, "notes": ["A positive shift is a higher binding energy than the reference's. The initial-state part is from the level's depth in the ground state, and the screening part is positive where the hole is screened less well than in the reference. Satellites, vibrations and surfaces are left out.", "The level's depth is from the crystal's own cell, and the screening part from two runs of the supercell with the same settings, with the hole and without. There the hole's atom is a species of its own, and the others may have softer PAW files.", "The reference was calculated at its measured structure."], "values": {"binding_energy_from_the_fermi_level_eV": 1021.26, "binding_energy_shift_eV": -0.54, "initial_state_part_eV": -0.6, "screening_part_eV": 0.06, "counted_from": "the Fermi level", "reference_counted_from": "the Fermi level"}, "structure": {"cell": {"a": 4.139, "b": 7.504, "c": 14.458}, "sites": [["La", "2a", 0, 0, 0], ["La", "4j", 0.5, 0, 0.3727], ["Pt", "4h", 0, 0.2034, 0.5], ["Pt", "4i", 0, 0, 0.2182], ["Zn", "8l", 0, 0.3078, 0.326]], "relaxed_in": "r²SCAN", "starting_structure": "a calculated one from the Materials Project"}, "ground_state": {"method": "r²SCAN", "program": "our DFT code", "energy_above_hull_meV_per_atom": 0, "magnetic_order": "none"}, "run_times": {"this_property": ["VASP, r²SCAN ground state with its core levels, 2 runs: 24 s (2 atoms, 8,750 k-points) and 9.8 min (11 atoms, 432 k-points) on 16 vCPUs (AMD EPYC).", "VASP, r²SCAN ΔSCF core-level binding energy from a ground state and a core-hole run, 2 runs: 4.3 min (36 atoms, 4×4×4 k-mesh) and 55 min (88 atoms, 16 k-points) on 16 vCPUs.", "Together these used 19 vCPU-hours.", "Its runs, timed or not, include those on its reference."]}}